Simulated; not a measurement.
{"formula": "C6H8FeN10O2S2", "space_group": "C2/c", "property": "orbital make-up of the electronic states", "method": {"name": "r²SCAN+rVV10, with Löwdin's projections of the states", "program": "our DFT code", "known_error": "In our tests on 61 crystals, our DFT code and VASP agreed within 0.05 eV on a centre and 1 point on a share nine times in ten, but another choice of orbitals often changes a share by 10 to 60% of itself, and typically moves a centre by 0.1 eV, or by 0.3 for an early metal's d and 0.7 for a metal's p."}, "notes": ["Our DFT code projects the states on free atoms' orbitals, made orthogonal by Löwdin's method, and our own script averages over energy, so counts and shares are approximate.", "A shell's centre is the mean energy of the middle 80% of its filled states, over all its element's atoms, and its marks are the means around their 10% and 90% points. Its count includes its share of the bonds, so a formally empty shell has one too.", "Energies are from the Fermi level, and states are counted down to −12 eV. A shell may have gaps between its marks, so its centre is a mean and needn't be a level. Weight in a distant band can pull a mark far out, and the centre too.", "Densities of states are of both spins, and are converged to about 5%, except beside narrow peaks and in dips. Those at the Fermi level are averaged over about 0.1 eV, so beside a steep edge they take in its tail.", "The rest of the states lies in shells that aren't named, such as most elements' outer s, or in no orbital, as between the atoms. Most metals' empty p shells aren't projected on, so their neighbours' counts and shares take in part of that weight.", "The remaining notes are on the crystal's structure and ground state.", "Without a U, r²SCAN+rVV10 can turn an insulating salt or complex with moments into a metal.", "r²SCAN+rVV10 can give a metal moments that are too large, or that the real one lacks, and can choose the wrong order."], "caution": "Some of these results are doubtful; see the notes after them.", "values": {"filled_shells": {"Fe 3d": {"electrons_per_atom": 6.0, "centre_eV": -4.21, "lower_mark_eV": -7.3, "upper_mark_eV": -1.1}, "C 2p": {"electrons_per_atom": 2.1, "centre_eV": -6.45, "lower_mark_eV": -9.6, "upper_mark_eV": -3.6}, "O 2p": {"electrons_per_atom": 5.1, "centre_eV": -6.51, "lower_mark_eV": -10.1, "upper_mark_eV": -3.6}, "N 2p": {"electrons_per_atom": 3.0, "centre_eV": -6.06, "lower_mark_eV": -9.6, "upper_mark_eV": -2.8}, "H 1s": {"electrons_per_atom": 0.4, "centre_eV": -9.03, "lower_mark_eV": -10.5, "upper_mark_eV": -6.8}, "S 3p": {"electrons_per_atom": 4.3, "centre_eV": -3.42, "lower_mark_eV": -7.2, "upper_mark_eV": -1.9}}, "states_at_the_fermi_level_per_eV_per_atom": 0.1, "mean_states_per_eV_per_atom_in_ranges_from_the_fermi_level": {"−1.5 to 0 eV": 0.023, "−0.3 to 0 eV": 0.12, "0 to 0.3 eV": 0.11, "0 to 1.5 eV": 0.092}, "shares_at_the_fermi_level_percent": {"Fe 3d": 44, "N 2p": 37, "C 2p": 14, "S 3p": 3, "O 2p": 1, "the rest": 1}, "states_at_the_fermi_level_per_eV_per_atom_of_its_element": {"Fe 3d": 1.3, "C 2p": 0.067, "O 2p": 0.016, "N 2p": 0.11, "H 1s": 0.001, "S 3p": 0.038}}, "structure": {"cell": {"a": 21.914, "b": 5.615, "c": 11.437, "beta": 99.34}, "sites": [["Fe", "4c", 0.25, 0.25, 0], ["C", "8f", 0.1105, 0.1214, 0.0039], ["C", "8f", 0.1158, 0.1758, 0.6278], ["C", "8f", 0.1483, 0.4225, 0.355], ["O", "8f", 0.2484, 0.0204, 0.8523], ["N", "8f", 0.0133, 0.0729, 0.5384], ["N", "8f", 0.0756, 0.0386, 0.5537], ["N", "8f", 0.1689, 0.0816, 0.046], ["N", "8f", 0.1723, 0.1062, 0.6244], ["N", "8f", 0.1949, 0.4838, 0.898], ["H", "8f", 0.0917, 0.2552, 0.9409], ["H", "8f", 0.1011, 0.3209, 0.6789], ["H", "8f", 0.2266, 0.0448, 0.7718], ["H", "8f", 0.2342, 0.3602, 0.6411], ["S", "8f", 0.0832, 0.3085, 0.2957]], "relaxed_in": "r²SCAN+rVV10", "starting_structure": "a measured one from the Crystallography Open Database"}, "ground_state": {"method": "r²SCAN+rVV10", "program": "our DFT code", "energy_above_hull_meV_per_atom": 338, "magnetic_order": "ferromagnetic", "kind_of_order_is_decided_in_this_method": false}, "notes_on_the_results": {"notes": ["What a shell has below the lowest energy that is counted, as in the 2s bands of N, O and F, is left out, so its count can be short. That limit may run through a band here, so the marks and centres of O 2p and H 1s may depend on it.", "Within 1.5 eV of the Fermi level the density of states, per eV and atom and averaged over about 0.1 eV, is highest (0.33) at +0.55 eV. It stays above half of that from +0.48 to +0.68 eV. Unaveraged, it is under 0.002, as in a gap or a very light band, from about −1.58 to −0.28 eV.", "The remaining notes are on the crystal's structure and ground state.", "The magnetic order is undecided, since the lowest states are too close to rank with confidence.", "The ground state's Fermi level lies about 0.3 eV above a gap of about 1.3 eV, with 2 electrons between them for every 58 atoms, and about 0.9 eV below a gap of about 1.4 eV, with 8 holes between them for every 58 atoms."]}, "run_times": {"this_property": ["Our DFT code, r²SCAN+rVV10 single point with density of states, with its SCF unconverged (58 atoms, 196 k-points, 864-point k-mesh for the density of states, spin-polarised): 13 min on 16 vCPUs (AMD EPYC).", "Our DFT code, r²SCAN+rVV10 single point with density of states (58 atoms, 196 k-points, 864-point k-mesh for the density of states, spin-polarised): 22 min on 32 vCPUs (Intel Xeon).", "Together these used 15 vCPU-hours."]}}